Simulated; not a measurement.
{"material": "amorphous SiO₂/largely crystalline HfO₂ with an oxide layer of 75% Th and 25% Sr", "family": "dipole layers between amorphous silica and largely crystalline hafnia", "design": {"dopant": "Sr", "codopant": "Th", "share": 75}, "added_cations_1e14_per_cm2": {"Sr": 1.81, "Th": 5.44}, "method": "Learned potentials made this structure. NEP89 quenched the two films, and PET-MAD relaxed them, and then, with every mass set to 25 u, melted the middle of the stack at 5000 K, held it at 3200 K for 4.5 ps, cooled it to 1400 K in 9 ps and then to 100 K, and relaxed it. r²SCAN at 500 eV (PAW, Γ point, dipole correction) then relaxed it for up to 12 steps, towards 0.12 eV/Å. Atoms tagged 0 stayed where the potentials put them, and those tagged 2 moved as one body. The undoped stacks' and crystalline oxides' values were calculated beforehand in the DFT code, with the same PAW files. A threshold shift is the vacuum step of a blank, which is the same stack with a layer of HfO₂, less this stack's.", "check_against_measurements": "This method missed its check: for six elements, differences between mean shifts were 0.32 V off, where 0.25 was allowed and predicting no change gives 0.44. That supports a large change's direction, and not its size. The other quantities are unchecked. Measured with Sr alone, in other stacks: the most negative of five caps of unknown dose (Kirsch et al., Applied Physics Letters, 2008), whose shifts were 0.25 to 0.6 V in size (Sivasubramani et al., VLSI Symposium 2007). No measured shift was compared for Th.", "limits": "There is no silicon channel, gate metal or fixed charge, and the layer was put at the interface by hand. The potentials have no explicit long-range electrostatics. PET-MAD's energies favour large dipoles more than r²SCAN's do, so it probably exaggerates differences between layers. The slab's free faces can set its gap. The melt's height is fixed by an assumed volume for each oxide, which the added thickness mostly repeats.", "note": "This is one small glass. Its step scatters from glass to glass by 0.6 to 1.2 V, depending on the layer, so only the mean of many is a prediction. A state's shares are as the DFT code divides it among the atoms, and another division would give other shares.", "zero_of_the_shifts": "The blank only adds HfO₂ to HfO₂, which should shift nothing, yet its vacuum step lies 0.26 ± 0.05 V from that of the stack with no layer, for an unknown cause. So the zero of these shifts is unsure by about that much, and those from the blank were mostly more negative than the measured ones.", "threshold_shift_of_all_cells_V": {"mean": -0.555, "standard_error": 0.072, "cells": 128, "mean_from_the_stack_with_no_layer": -0.291}, "r2SCAN": {"vacuum_step_hafnia_less_silica_eV": -1.859, "slab_gap_eV": 3.789, "highest_filled_state_shares": {"O": 0.94, "Si": 0.03, "Hf": 0.0, "Sr": 0.01, "Th": 0.02}, "lowest_empty_state_shares": {"O": 0.42, "Si": 0.0, "Hf": 0.57, "Sr": 0.0, "Th": 0.0}, "threshold_shift_V": 0.842, "largest_force_left_eV_per_angstrom": 0.576, "dopants": {"Sr": {"effective_coordination_number": 4.99, "oxygen_bond_angstrom": 2.543, "share_of_its_oxygens_on_Si": 0.91, "share_of_its_oxygens_on_Hf": 0.27}, "Th": {"effective_coordination_number": 4.96, "oxygen_bond_angstrom": 2.296, "share_of_its_oxygens_on_Si": 0.43, "share_of_its_oxygens_on_Hf": 0.57}}, "Si_O_Si_bridges": 38, "oxygens_on_one_Si": 20, "O_O_bonds": 0}, "structure_from_the_learned_potentials": {"cell_angstrom": [10.5, 10.5, 30.0], "elements": "O Si O O O Si Si Si Si O O Si O O O O Si O O O O O O Si O Si O O O O O Si O O O O Si O O Si O O Si O Si Si O O O Si Si Si Si O Si Si O Si O O O Si Si O O O O O O O O O O Hf O O O Hf Hf Hf O O O Hf O O O O Hf Hf Hf Hf O Hf Hf O O O O O Hf Hf O O O Hf Hf Hf O O O O O O O Hf O O O O O O O Hf O O Hf Hf Hf O O Hf O O O O Hf O O O O O O Hf O O Sr O Th Th O O O Th Th O O O Sr Th O O O Th O O", "tags": "1001110111111100000110001101011101111010101110000101000111010000011100012222111221212111111121221122212122212222111211122112121221112211221122121111111111111111111111", "positions_angstrom": [[3.107, 5.925, 13.708], [4.524, 10.298, 6.022], [1.972, 4.996, 6.568], [3.539, 0.17, 10.039], [2.394, 3.232, 10.899], [3.456, 7.708, 17.05], [3.104, 3.962, 7.138], [0.908, 3.542, 11.458], [6.133, 9.102, 11.045], [0.456, 4.757, 10.482], [7.224, 4.741, 11.092], [7.969, 5.965, 15.486], [4.662, 2.555, 10.109], [5.852, 8.17, 12.336], [4.598, 0.019, 7.66], [3.506, 0.895, 5.359], [0.924, 6.164, 7.033], [7.426, 4.479, 6.415], [9.435, 8.549, 8.732], [3.661, 2.095, 14.783], [8.999, 0.388, 9.946], [1.912, 10.171, 6.963], [0.801, 6.593, 8.602], [9.848, 1.529, 6.366], [0.645, 4.031, 12.977], [8.453, 7.655, 9.747], [3.828, 8.836, 5.798], [0.613, 9.931, 11.34], [4.62, 3.964, 6.471], [2.61, 8.996, 12.769], [4.208, 5.18, 10.88], [0.498, 6.339, 10.161], [3.237, 8.404, 8.316], [9.056, 0.299, 12.637], [7.584, 7.58, 15.586], [6.181, 1.535, 13.847], [4.546, 1.132, 10.892], [7.57, 10.186, 7.615], [0.007, 2.119, 11.351], [2.565, 8.672, 6.842], [8.299, 5.348, 16.959], [9.697, 3.078, 6.773], [9.914, 0.557, 11.268], [7.709, 8.737, 10.722], [7.016, 1.318, 15.208], [2.15, 1.126, 6.242], [9.974, 0.565, 7.679], [9.91, 5.659, 6.649], [6.497, 2.114, 7.002], [3.676, 3.894, 10.079], [7.138, 0.727, 6.432], [1.299, 8.544, 12.032], [8.919, 4.444, 7.121], [8.658, 4.427, 8.739], [4.135, 9.626, 8.945], [7.295, 4.97, 9.506], [5.285, 8.765, 9.705], [4.73, 2.294, 13.603], [6.092, 4.233, 8.617], [5.914, 0.248, 11.15], [2.488, 2.455, 7.138], [8.942, 10.105, 8.497], [6.124, 3.7, 7.074], [1.508, 7.546, 6.359], [8.492, 1.073, 5.587], [7.368, 6.612, 9.154], [1.517, 7.279, 11.014], [9.524, 6.848, 10.629], [3.309, 4.565, 8.603], [6.03, 0.002, 5.486], [0.724, 1.404, 5.509], [3.987, 1.433, 12.395], [3.594, 2.799, 22.823], [5.344, 3.915, 23.105], [0.097, 5.326, 22.623], [5.337, 5.286, 24.574], [1.311, 1.219, 20.565], [7.117, 3.781, 20.145], [7.159, 0.239, 20.396], [7.096, 1.332, 24.214], [7.094, 0.076, 22.632], [4.443, 3.774, 17.046], [1.842, 0.036, 24.586], [6.407, 3.888, 16.932], [7.091, 8.05, 22.815], [1.827, 9.129, 21.025], [9.166, 1.029, 20.039], [6.114, 4.798, 18.677], [0.756, 6.09, 20.741], [3.273, 1.471, 20.661], [0.959, 9.118, 16.788], [6.995, 7.437, 20.474], [3.582, 5.326, 22.623], [3.578, 8.537, 20.11], [8.847, 3.914, 23.108], [8.84, 5.289, 24.575], [7.269, 10.2, 15.462], [0.045, 5.03, 19.23], [8.849, 0.037, 24.584], [5.344, 0.037, 24.588], [5.341, 9.167, 23.115], [6.774, 8.888, 17.027], [3.591, 0.075, 22.631], [7.259, 10.368, 18.352], [0.096, 2.799, 22.825], [3.587, 6.577, 24.208], [1.844, 3.917, 23.111], [0.142, 2.881, 20.128], [0.095, 0.077, 22.627], [0.09, 8.051, 22.818], [5.348, 2.479, 24.634], [1.836, 7.73, 24.638], [8.959, 3.565, 21.024], [1.64, 4.038, 20.991], [1.476, 4.169, 15.937], [3.595, 1.33, 24.214], [7.868, 3.011, 18.334], [8.046, 5.84, 20.117], [2.672, 8.558, 18.241], [1.846, 2.479, 24.641], [5.342, 7.727, 24.636], [2.377, 7.868, 15.835], [10.409, 7.284, 16.924], [7.089, 6.58, 24.204], [0.307, 2.454, 18.178], [7.086, 5.325, 22.619], [9.325, 6.461, 18.375], [8.842, 9.167, 23.111], [0.096, 1.328, 24.215], [10.031, 9.691, 15.451], [3.209, 2.728, 19.174], [10.491, 9.837, 20.323], [7.098, 2.8, 22.82], [8.837, 7.729, 24.635], [5.309, 4.137, 21.03], [10.332, 7.627, 19.84], [1.84, 9.167, 23.111], [3.589, 8.05, 22.824], [5.111, 7.044, 20.025], [9.118, 5.837, 14.362], [1.84, 5.287, 24.585], [8.845, 2.48, 24.641], [8.582, 9.126, 20.976], [0.09, 6.581, 24.208], [6.238, 1.899, 20.329], [2.549, 6.662, 20.299], [2.046, 0.514, 13.769], [0.167, 8.015, 13.148], [1.168, 5.796, 14.644], [4.988, 5.941, 12.709], [4.902, 8.47, 16.869], [8.452, 2.083, 15.214], [6.25, 1.902, 16.489], [2.64, 2.486, 16.85], [8.791, 8.933, 13.871], [3.815, 10.489, 19.646], [6.663, 5.038, 15.125], [5.152, 3.766, 13.176], [8.401, 3.64, 13.018], [3.953, 4.977, 19.372], [10.467, 9.97, 18.344], [7.588, 7.77, 18.514], [1.837, 0.404, 16.276], [9.048, 1.318, 17.51], [5.693, 9.259, 20.93], [3.664, 6.216, 17.527]]}, "structure_after_r2SCAN": {"cell_angstrom": [10.5, 10.5, 30.0], "elements": "O Si O O O Si Si Si Si O O Si O O O O Si O O O O O O Si O Si O O O O O Si O O O O Si O O Si O O Si O Si Si O O O Si Si Si Si O Si Si O Si O O O Si Si O O O O O O O O O O Hf O O O Hf Hf Hf O O O Hf O O O O Hf Hf Hf Hf O Hf Hf O O O O O Hf Hf O O O Hf Hf Hf O O O O O O O Hf O O O O O O O Hf O O Hf Hf Hf O O Hf O O O O Hf O O O O O O Hf O O Sr O Th Th O O O Th Th O O O Sr Th O O O Th O O", "tags": "1001110111111100000110001101011101111010101110000101000111010000011100012222111221212111111121221122212122212222111211122112121221112211221122121111111111111111111111", "positions_angstrom": [[3.002, 6.278, 13.711], [4.524, 10.298, 6.022], [1.972, 4.996, 6.568], [3.57, 0.239, 9.982], [2.492, 3.417, 10.97], [3.42, 8.161, 16.652], [3.104, 3.962, 7.138], [0.958, 3.578, 11.405], [6.173, 9.198, 11.016], [0.38, 4.648, 10.322], [7.2, 4.831, 11.045], [7.856, 6.227, 15.114], [4.711, 2.648, 10.092], [6.001, 8.402, 12.41], [4.598, 0.019, 7.66], [3.506, 0.895, 5.359], [0.924, 6.164, 7.033], [7.426, 4.479, 6.415], [9.435, 8.549, 8.732], [3.856, 1.938, 14.744], [9.049, 0.402, 9.928], [1.912, 10.171, 6.963], [0.801, 6.593, 8.602], [9.848, 1.529, 6.366], [0.557, 4.202, 12.848], [8.436, 7.65, 9.693], [3.828, 8.836, 5.798], [0.745, 9.888, 11.117], [4.62, 3.964, 6.471], [2.943, 8.805, 12.234], [4.309, 5.341, 10.759], [0.429, 6.243, 10.118], [3.237, 8.404, 8.316], [9.241, 0.315, 12.527], [7.364, 7.783, 15.272], [6.321, 2.146, 13.447], [4.593, 1.201, 10.803], [7.57, 10.186, 7.615], [0.186, 2.107, 11.245], [2.565, 8.672, 6.842], [8.276, 5.597, 16.548], [9.697, 3.078, 6.773], [10.093, 0.56, 11.162], [7.728, 8.756, 10.666], [7.07, 1.577, 14.781], [2.15, 1.126, 6.242], [9.974, 0.565, 7.679], [9.91, 5.659, 6.649], [6.497, 2.114, 7.002], [3.75, 4.002, 10.081], [7.138, 0.727, 6.432], [1.442, 8.535, 11.837], [8.919, 4.444, 7.121], [8.658, 4.427, 8.739], [4.135, 9.626, 8.945], [7.281, 5.006, 9.463], [5.278, 8.773, 9.734], [4.669, 2.492, 13.449], [6.092, 4.233, 8.617], [5.985, 0.341, 11.033], [2.488, 2.455, 7.138], [8.942, 10.105, 8.497], [6.124, 3.7, 7.074], [1.508, 7.546, 6.359], [8.492, 1.073, 5.587], [7.354, 6.635, 9.062], [1.42, 7.103, 11.049], [9.464, 6.794, 10.588], [3.309, 4.565, 8.603], [6.03, 0.002, 5.486], [0.724, 1.404, 5.509], [4.038, 1.468, 12.31], [3.552, 3.205, 22.42], [5.302, 4.322, 22.702], [0.055, 5.732, 22.22], [5.295, 5.693, 24.17], [1.344, 1.62, 20.257], [7.063, 4.128, 19.747], [7.125, 0.629, 19.987], [7.054, 1.739, 23.811], [7.052, 0.482, 22.229], [4.414, 4.037, 16.698], [1.8, 0.442, 24.183], [6.353, 4.117, 16.556], [7.049, 8.456, 22.412], [1.791, 9.469, 20.633], [9.135, 1.393, 19.722], [6.109, 5.149, 18.252], [0.765, 6.457, 20.333], [3.33, 1.876, 20.279], [0.767, 9.361, 16.495], [6.972, 7.825, 20.0], [3.54, 5.733, 22.22], [3.558, 8.916, 19.719], [8.805, 4.32, 22.704], [8.798, 5.695, 24.171], [7.056, 10.436, 14.89], [-0.002, 5.347, 18.874], [8.807, 0.443, 24.181], [5.302, 0.443, 24.184], [5.299, 9.573, 22.711], [6.771, 9.266, 16.603], [3.549, 0.481, 22.227], [7.275, 10.711, 17.963], [0.054, 3.206, 22.422], [3.545, 6.984, 23.805], [1.802, 4.323, 22.708], [0.113, 3.237, 19.79], [0.053, 0.483, 22.223], [0.048, 8.457, 22.415], [5.306, 2.886, 24.231], [1.794, 8.136, 24.235], [8.899, 3.942, 20.64], [1.6, 4.444, 20.614], [1.453, 4.276, 15.704], [3.553, 1.736, 23.811], [7.808, 3.281, 17.998], [7.982, 6.185, 19.712], [2.619, 8.914, 17.888], [1.804, 2.885, 24.238], [5.3, 8.133, 24.233], [2.388, 8.5, 15.445], [10.524, 7.367, 16.524], [7.047, 6.986, 23.8], [0.307, 2.75, 17.868], [7.044, 5.732, 22.216], [9.29, 6.724, 17.998], [8.8, 9.574, 22.707], [0.054, 1.734, 23.811], [9.532, 9.748, 15.551], [3.145, 3.13, 18.805], [10.464, 10.223, 20.017], [7.056, 3.207, 22.417], [8.795, 8.136, 24.232], [5.25, 4.53, 20.61], [10.279, 7.939, 19.404], [1.798, 9.574, 22.708], [3.547, 8.456, 22.421], [5.091, 7.45, 19.485], [9.009, 6.286, 13.98], [1.798, 5.694, 24.182], [8.803, 2.886, 24.238], [8.539, 9.481, 20.578], [0.048, 6.988, 23.805], [6.078, 2.219, 19.979], [2.545, 7.014, 19.828], [2.692, -0.017, 13.819], [0.422, 8.319, 13.157], [1.062, 5.996, 14.498], [4.827, 6.177, 12.645], [4.875, 8.916, 16.53], [8.568, 2.218, 14.853], [6.365, 2.143, 16.11], [2.567, 2.64, 16.553], [8.748, 8.988, 13.616], [3.761, 10.876, 19.233], [6.629, 5.221, 14.702], [4.602, 4.034, 13.134], [8.496, 3.806, 12.745], [3.943, 5.363, 18.859], [10.495, 10.337, 18.077], [7.626, 8.112, 18.077], [1.435, 0.688, 15.888], [9.096, 1.592, 17.124], [5.661, 9.627, 20.527], [3.573, 6.624, 16.969]]}, "run_times": ["melt and quench of 2 cells with the learned potential PET-MAD, 64 runs (166 atoms): 2,112 to 5,669 s each on 4 vCPUs (AMD EPYC, Intel Xeon).", "r²SCAN relaxation, 128 runs (166 atoms): 172 to 1,540 s each on 16 vCPUs (AMD EPYC, Intel Xeon).", "HSE06 single point, 4 runs (166 atoms): 456 to 964 s each on 16 vCPUs (AMD EPYC, Intel Xeon)."]}